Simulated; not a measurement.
{"formula": "Sc3Ir4Ga", "space_group": "R-3m", "property": "electric field gradients and quadrupole couplings", "method": {"name": "r²SCAN", "program": "dft", "known_error": "These runs use's own PAW data, which differ from the ground state's."}, "notes": ["The gradients are for atoms at rest. Vzz is the tensor's principal value of largest size. A coupling is the size of eQVzz/h, for the isotope's tabulated quadrupole moment Q (Stone, IAEA, INDC(NDS)-0833, 2021). A site's number counts its element's sites in the structure's order.", "Spin–orbit coupling is left out, which can move the gradients at and beside Ir. In our tests it moved some heavy elements' by next to nothing, and Bi's in Bi₂Se₃ by over half."], "caution": "Some of these results are doubtful; see the notes after them.", "structure": {"cell": {"a": 4.465, "c": 21.935}, "sites": [["Sc", "3a", 0, 0, 0], ["Sc", "6c", 0, 0, 0.2471], ["Ir", "6c", 0, 0, 0.1252], ["Ir", "6c", 0, 0, 0.376], ["Ga", "3b", 0, 0, 0.5]], "relaxed_in": "r²SCAN", "starting_structure": "a guess, made by putting other elements into another crystal's structure, and relaxing or resizing it with learned potentials"}, "values": {"sites": {"Sc1": {"Vzz_1e21_V_per_m2": 0.04, "asymmetry": 0.0, "isotope": "45Sc", "quadrupole_coupling_size_MHz": 0.238, "highest_NQR_line_MHz": 0.051}, "Sc2": {"Vzz_1e21_V_per_m2": 0.26, "asymmetry": 0.0, "isotope": "45Sc", "quadrupole_coupling_size_MHz": 1.37, "highest_NQR_line_MHz": 0.294}, "Ir1": {"Vzz_1e21_V_per_m2": 4.62, "asymmetry": 0.0, "Vzz_axis": "along c (towards a neighbouring Sc)", "isotope": "191Ir", "quadrupole_coupling_size_MHz": 91.1, "highest_NQR_line_MHz": 45.6}, "Ir2": {"Vzz_1e21_V_per_m2": -3.37, "asymmetry": 0.0, "Vzz_axis": "along c (along its bonds to Ga and Sc)", "isotope": "191Ir", "quadrupole_coupling_size_MHz": 66.5, "highest_NQR_line_MHz": 33.2}, "Ga": {"Vzz_1e21_V_per_m2": -0.16, "asymmetry": 0.0, "isotope": "69Ga", "quadrupole_coupling_size_MHz": 0.67, "highest_NQR_line_MHz": 0.335}}}, "ground_state": {"method": "r²SCAN", "program": "dft", "energy_above_hull_meV_per_atom": 15, "magnetic_order": "none"}, "notes_on_the_results": {"notes": ["By Löwdin's projections in the DFT code, Ir1's d orbitals hold 8.11 electrons, and dxy + dx²−y² − (dxz + dyz)/2 − dz² is 0.00, with z along the axis of Vzz; Ir2's d orbitals hold 8.09 electrons, and dxy + dx²−y² − (dxz + dyz)/2 − dz² is +0.02, with z along the axis of Vzz. These counts move charge from anions to cations, so they compare only between sites with like neighbours, and to about 0.03 electron. A positive imbalance makes Vzz more positive, but uneven p orbitals, which aren't counted, often outweigh it.", "The gradient at Ir1 and Ir2 is less sure than the known error says.", "At Sc1, Sc2 and Ga, a coarser mesh of k-points may change the gradient by up to a quarter, or by 0.04 × 10²¹ V/m² where it is small.", "The remaining notes are on the crystal's structure and ground state.", "The ground state's bands, in r²SCAN, touch or overlap only slightly, and that functional can close a real gap."]}, "run_times": {"this_property": ["r²SCAN single point with electric field gradients (8 atoms, 2,916 k-points): 2.6 min on 4 vCPUs (Intel Xeon).", "r²SCAN single point with electric field gradients on a coarser k-mesh as a check (8 atoms, 1,372 k-points): 32 s on 4 vCPUs (Intel Xeon).", "r²SCAN single point (8 atoms, 864 k-points): 24 s on 4 vCPUs (Intel Xeon).", "Together these used 14 vCPU-minutes."]}}